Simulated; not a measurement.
{"fragment": "SiCl2CH3", "formula": "SiCH3Cl2", "face": "PtSi(011)", "about": "Part of a network of reactions for the thermal atomic layer deposition of PtSi on itself. The slab was cut from the crystal at rev-vdW-DF2's lattice (a = 5.657, b = 3.626, c = 5.967 Å), and is 8.2 Å thick, with its lowest 50% of atoms held and Si outermost. In rev-vdW-DF2 it had the lowest surface energy of 37 endings of 9 low-index faces that aren't polar, each in its smallest cell, at chemical potentials midway between those of the film's equilibria with its two neighbouring solids. In rev-vdW-DF2's tests of this slab with Cl, CO and an adatom, a finer k-mesh than the energies' moved an energy of adsorption by up to 0.02 eV (1.4%), and more held layers by 0.11 eV (9.7%), where the percentages are of those energies' mean size.", "method": "Plane-wave PAW DFT. rev-vdW-DF2 made the structures and vibrations, from starts that learned potentials proposed, and r²SCAN+rVV10, optB88-vdW and RPBE are single points on those structures. optB88-vdW is close kin to rev-vdW-DF2, so their agreement shows little, and RPBE has no dispersion, so it binds large fragments too weakly. A star marks what is adsorbed. Each fragment is alone in its cell on a clean face, where a film that grows is crowded and rough. Energies are electronic, with no zero-point energy unless they say so. The slab is Pt48Si48, with its lowest 48 atoms held, in a cell of 1.58 nm² by 25 Å, with a dipole correction. Its k-mesh is 2×2 shifted for structures and 2×2 shifted for energies, which are extrapolated from a Gaussian smearing of 0.2 eV. Each energy had a search for lower electronic states. rev-vdW-DF2's also tested for a magnet, and the other methods have spin only where it found one. Free molecules and solids were relaxed in rev-vdW-DF2 too, in cells and meshes of their own, and each method has one cutoff for them and the slab. Atoms count as bonded within 1.22 times the sum of their covalent radii plus 0.1 Å, and hollows of different stacking aren't told apart. Wavenumbers are with the slab held still, so by the reduced mass the stretch of a bond to one of its atoms is too low, by up to about half where that atom is much the lighter.", "search": "The learned potential PET-MAD relaxed 112 starts, which were made by docking it at random sites. It then tried 64 changes to the lowest. Another learned potential relaxed 144 more starts. DFT relaxed 5 of the proposed structures.", "known_errors": ["Against 9 binding energies of H, O and small molecules on Ru, Rh and Ir, derived from measurements, the mean absolute error was 0.33 eV (29% of the mean size) in rev-vdW-DF2, 0.49 (43%) in r²SCAN+rVV10, 0.33 (29%) in optB88-vdW and 0.29 (25%) in RPBE. In rev-vdW-DF2, all of them were too strong. RPBE's error is mostly that of NH₃ and two alkanes, which it binds too weakly or not at all. In rev-vdW-DF2, 7 differences between them of over 0.2 eV (0.61 on average) were 25% off, and 100% had the right sign. So rev-vdW-DF2 missed our pass mark (0.2 eV and 25%, with differences under 50% off and 85% right in sign). Trends between faces are barely tested. No measured case had a halogen, a precursor or a large ligand, or was on Mo or a compound.", "A random 75 early fragments were searched again, about three times as hard and from another seed. In rev-vdW-DF2 that found a state over 0.1 eV lower (3% of a mean formation energy) in 6 of them, by at most 0.8 eV. The larger ones among them had had about 50 to 65 starts on PET-MAD, where later ones have 112."], "first_starts_that_became_something_else_on_PET-MAD": {"SiClCH3* + Cl*": 14, "CH3* + SiCl2*": 1}, "formation_energy_eV": {"reaction": "CH4(g) + SiH4(g) + 2 HCl(g) → SiCl2CH3* + 3.5 H2(g)", "rev-vdW-DF2": -2.63, "r²SCAN+rVV10": -2.84, "optB88-vdW": -2.74, "RPBE": -1.68, "range": "1.16 eV, 47% of their mean size (0.21 eV without RPBE)", "signs": "agree"}, "in_rev-vdW-DF2": {"bonded": "Si to 1 Si", "bonds_to_the_slab_Å": {"Si5–Si(s)": [2.35]}, "own_bonds_Å": {"C1–H2": 1.1, "C1–H3": 1.1, "C1–H4": 1.1, "C1–Si5": 1.86, "Si5–Cl6": 2.08, "Si5–Cl7": 2.08}, "bader_charge_e": -0.02, "bader_charges_e": {"C1": -0.74, "H2": 0.03, "H3": 0.04, "H4": 0.03, "Si5": 2.1, "Cl6": -0.74, "Cl7": -0.74}, "work_function_eV": {"clean": 5.07, "with_it": 5.09}, "largest_move_of_a_slab_atom_Å": 0.06, "wavenumbers_cm-1": "20 34 40 103 105 149 178 182 192 304 469 517 709 774 784 1231 1389 1390 2939 3022 3029", "poses_and_their_eV_above_it_on_the_structures_mesh": [["Si to 1 Si", 0.0], ["Si to 1 Si", 0.03]], "structure_Å": "C1 0.00 0.00 2.63; H2 -0.18 -0.99 2.19; H3 0.10 -0.09 3.72; H4 0.93 0.40 2.21; Si5 -1.42 1.14 2.22; Cl6 -3.15 0.39 3.09; Cl7 -1.04 3.00 3.07; Si(s) -1.88 1.47 -0.06"}, "run_times": ["a search for a fragment's poses with the learned potential PET-MAD (103 atoms): 398 s on 16 vCPUs (AMD EPYC).", "relaxations with a learned potential, and not DFT (103 atoms): 18 s on one shared H100.", "rev-vdW-DF2 relaxation of a slab, 6 runs (96 to 103 atoms): 43 to 367 s each on 16 vCPUs (AMD EPYC, Intel Xeon).", "rev-vdW-DF2 single point on a slab, with a search for lower electronic states, 3 runs (96 to 103 atoms): 25 to 332 s each on 16 vCPUs (AMD EPYC).", "r²SCAN+rVV10 single point on a slab, with a search for lower electronic states, 2 runs (96 to 103 atoms): 137 to 160 s each on 16 vCPUs (AMD EPYC).", "optB88-vdW single point on a slab, with a search for lower electronic states, 2 runs (96 to 103 atoms): 42 to 66 s each on 16 vCPUs (AMD EPYC).", "RPBE single point on a slab, with a search for lower electronic states, 2 runs (96 to 103 atoms): 25 to 46 s each on 16 vCPUs (AMD EPYC).", "rev-vdW-DF2 force constants of an adsorbate by finite differences in the DFT code, 2 runs (103 atoms): 565 to 652 s each on 16 vCPUs (AMD EPYC, Intel Xeon)."]}